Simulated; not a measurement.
{"formula": "Sc2GaSi2", "space_group": "P4/mbm", "property": "Bader charges", "method": {"name": "r²SCAN, with Bader's analysis of the density", "program": "our DFT code", "known_error": "In our tests on over 100 crystals, our DFT code's and VASP's mean charges of an element differed by 0.01 e in the median, and by about 0.3 e at most, in perchlorates, where our DFT code's match a calculation with all the electrons."}, "notes": ["A Bader charge is not an oxidation state: in a salt it's usually smaller, and in an alloy it also counts how the atoms share the space.", "Our own script averages the atoms' charges, and gives any maximum of the density on a bond between two like atoms of a non-metal or metalloid to those atoms.", "Electrons between the atoms, as in an electride, count as an atom's unless the density has a maximum there."], "structure": {"cell": {"a": 6.593, "c": 3.982}, "sites": [["Sc", "4g", 0.177, 0.677, 0], ["Ga", "2b", 0, 0, 0.5], ["Si", "4h", 0.3756, 0.8756, 0.5]], "relaxed_in": "r²SCAN", "starting_structure": "a calculated one from the Alexandria database"}, "values": {"mean_charges_e": {"Sc": 1.47, "Ga": -0.37, "Si": -1.28}, "mean_basin_volumes_Å3": {"Sc": 11.5, "Ga": 20.1, "Si": 21.8}}, "ground_state": {"method": "r²SCAN", "program": "our DFT code", "energy_above_hull_meV_per_atom": 34, "magnetic_order": "none"}, "run_times": {"this_property": ["Our DFT code, r²SCAN single point with Bader charges (10 atoms, 504 k-points): 34 s on 4 vCPUs (Intel Xeon)."]}}